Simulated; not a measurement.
{"material": "amorphous Ge₁₉Se₄₇S₂₂Te₁₂", "family": "selector and phase-change alloys", "design": {"base": "Se", "second": "Te", "second_percent": 12, "third": "Ge", "third_percent": 19, "fourth": "S", "fourth_percent": 22}, "nominal_atomic_percent": {"Ge": 19.0, "S": 22.0, "Se": 47.0, "Te": 12.0}, "method": "One cell of this glass, which learned potentials quenched from the melt and DFT then relaxed. One cell's values scatter about the glass's. The melts were cooled under a load, which was chosen to bring six trial glasses near their measured densities. So fast a quench leaves more disorder than a real glass has, and the composition may really crystallise or unmix. VASP then calculated the cells in r²SCAN+rVV10 at one k-point, without spin. A learned potential proposes how the ions follow a strain or a field, and directions in which it slides are pinned. That can leave one cell's modulus a fifth too high. The moduli are Voigt's averages, an upper bound. Neighbours are counted within 0.4 Å of the sum of their covalent radii but not across four-membered rings, and their means are over the atoms. The mean bond length averages each kind of bond's median. The formation energy is from the elements' crystals and molecules, with no correction. The electrons' responses are plain r²SCAN's. The spectrum is of independent electrons on a finer mesh, with the empty bands raised by HSE06's shift. Tauc's line is fitted where α is 100,000 to 400,000 per cm. The index is at 1550 nm, from that spectrum alone. The index leaves out the defects' absorption, below the Tauc gap or under 0.25 eV in r²SCAN. A nearly gapless cell's index can be a fifth from the others'.", "check_against_measurements": {"summary": "Against measurements on chalcogenide films and glasses, this method's mean error, and its root-mean-square error in a change, were: density 3% low and 4% (32 cases, and 1 with no value); Young's modulus 14% low and 20% (32 cases); index 7% high and 11% (18 cases); dielectric constant κ 4% high and 24% (8 cases, and 2 with no value); Tauc gap 22% low and 29% (27 cases). Over amorphous materials of all sorts, they were 1% high and 2% for 50 bond lengths, and 1% high and 13% for 53 coordination numbers. Between like materials the Tauc gap did no better than predicting no change. There were too few cases to judge dielectric constant κ. No formation energy or thermal conductivity was compared.", "properties": {"density": {"bar": "met", "least_change_taken_as_resolved": "10%"}, "Young's modulus": {"bar": "missed, with an error in a change of 20%, against a bar of 13% and 44% for predicting no change", "least_change_taken_as_resolved": "22%"}, "refractive index": {"bar": "missed, with an error in a change of 11%, against a bar of 3.5% and 22% for predicting no change", "least_change_taken_as_resolved": "13%"}, "mean bond length": {"bar": "missed, with an error in a change of 2.7% among films, against a bar of 2% and 22% for predicting no change", "least_change_taken_as_resolved": "4%"}, "mean coordination number": {"bar": "missed, with an error in a change of 13% (15% among films), against a bar of 10% and 69% for predicting no change", "least_change_taken_as_resolved": "17%"}}, "failed": {"Tauc gap, between like materials": "an error in a change of 29%, against a bar of 9% and 24% for predicting no change"}}, "atoms_in_the_cell": {"Ge": 19, "S": 22, "Se": 47, "Te": 12}, "density_g_per_cm3": 3.998, "youngs_modulus_gpa": 12.971, "mean_coordination": 2.4, "mean_bond_length_angstrom": 2.367, "formation_energy_ev_per_atom": -0.099, "bulk_modulus_gpa": 11.561, "shear_modulus_gpa": 4.94, "failures": [], "structure_from_the_learned_potential": {"cubic_cell_side_angstrom": 14.482, "positions_angstrom": {"Ge": [[5.9, 3.245, 12.244], [10.248, 8.834, 1.908], [12.516, 6.498, 9.638], [8.237, 11.839, 2.335], [9.524, 5.996, 0.089], [14.31, 3.626, 13.725], [13.844, 3.375, 10.362], [7.491, 11.916, 5.741], [13.966, 0.946, 4.06], [10.57, 8.369, 7.063], [12.57, 9.035, 4.97], [1.233, 5.373, 8.288], [7.079, 6.63, 12.259], [3.973, 6.466, 7.831], [1.877, 13.075, 4.871], [3.11, 12.689, 1.403], [0.974, 7.658, 3.483], [12.47, 9.834, 11.291], [2.654, 1.36, 14.343]], "S": [[11.404, 7.163, 5.365], [11.862, 10.173, 6.779], [1.578, 13.992, 0.437], [1.523, 3.113, 0.607], [12.917, 13.494, 4.505], [0.398, 5.524, 3.604], [2.835, 6.016, 9.71], [8.895, 7.498, 3.087], [3.655, 3.232, 11.942], [11.02, 7.678, 0.19], [10.648, 10.501, 10.147], [11.894, 4.383, 10.007], [2.962, 1.326, 12.113], [14.005, 6.784, 8.015], [0.64, 4.454, 11.809], [5.845, 10.644, 4.866], [10.373, 0.901, 6.77], [10.539, 7.365, 9.051], [9.158, 5.878, 12.374], [0.293, 8.949, 5.183], [13.271, 1.432, 2.011], [0.62, 3.232, 8.546]], "Se": [[10.281, 3.935, 0.851], [4.038, 8.201, 1.678], [6.194, 2.7, 4.63], [14.316, 11.031, 10.342], [12.489, 2.15, 13.162], [3.251, 12.749, 6.771], [8.207, 13.963, 1.244], [13.435, 1.207, 11.21], [9.383, 13.164, 12.281], [4.197, 8.824, 7.497], [6.584, 6.962, 10.014], [13.892, 12.129, 13.712], [7.186, 3.467, 10.303], [6.905, 14.122, 6.235], [6.7, 8.825, 13.135], [14.317, 12.708, 6.032], [2.271, 7.26, 0.467], [3.667, 10.886, 14.42], [12.425, 1.453, 7.32], [6.095, 5.436, 7.402], [13.585, 5.681, 0.073], [2.444, 5.475, 6.277], [7.456, 14.226, 8.596], [4.622, 1.694, 1.125], [11.165, 0.998, 2.53], [6.426, 12.174, 11.946], [8.226, 8.7, 6.826], [7.639, 6.882, 1.355], [4.152, 1.674, 8.278], [13.036, 7.559, 11.677], [5.895, 11.25, 2.749], [5.044, 13.962, 2.079], [10.902, 12.67, 10.573], [9.406, 11.695, 4.364], [3.352, 7.649, 3.879], [13.228, 2.718, 5.504], [8.041, 10.846, 7.787], [5.71, 5.234, 13.578], [12.238, 10.482, 13.59], [6.913, 1.344, 13.239], [2.1, 11.456, 3.152], [9.026, 2.307, 7.808], [12.129, 9.992, 2.846], [9.061, 10.453, 0.667], [0.971, 10.946, 12.394], [1.85, 0.811, 4.049], [0.568, 8.636, 1.353]], "Te": [[10.112, 3.613, 4.184], [3.844, 9.938, 9.789], [8.569, 1.343, 11.23], [12.734, 5.214, 2.408], [7.802, 3.188, 2.662], [9.515, 4.574, 6.616], [3.896, 12.204, 12.237], [5.208, 14.362, 9.787], [6.528, 9.677, 10.712], [2.1, 0.215, 7.962], [5.873, 5.206, 4.896], [10.59, 14.02, 0.358]]}}, "structure_relaxed_by_dft": {"cubic_cell_side_angstrom": 14.492, "positions_angstrom": {"Ge": [[6.006, 3.35, 12.291], [10.23, 8.816, 2.126], [12.498, 6.461, 9.688], [8.2, 11.764, 2.38], [9.398, 6.069, 0.192], [14.405, 3.538, 13.72], [13.927, 3.393, 10.299], [7.358, 11.805, 5.781], [13.856, 1.008, 3.981], [10.58, 8.302, 7.111], [12.638, 8.991, 5.061], [1.28, 5.536, 8.335], [7.025, 6.795, 12.334], [4.111, 6.53, 7.963], [1.643, 12.971, 4.76], [3.099, 12.775, 1.292], [1.111, 7.686, 3.498], [12.474, 9.716, 11.401], [2.743, 1.453, 14.315]], "S": [[11.469, 7.107, 5.409], [11.897, 10.098, 6.885], [1.585, 14.14, 0.377], [1.669, 3.24, 0.574], [12.725, 13.567, 4.177], [0.711, 5.467, 3.601], [2.846, 6.184, 9.805], [8.727, 7.603, 3.266], [3.76, 3.374, 11.93], [11.103, 7.51, 0.572], [10.509, 10.395, 10.478], [11.926, 4.323, 10.001], [3.044, 1.479, 12.074], [14.014, 6.916, 8.123], [0.636, 4.485, 11.823], [5.849, 10.431, 4.802], [10.335, 0.812, 6.647], [10.509, 7.316, 9.107], [9.19, 6.363, 12.469], [0.362, 8.885, 5.246], [13.266, 1.608, 1.882], [0.687, 3.375, 8.473]], "Se": [[9.885, 3.844, 0.615], [4.012, 8.392, 1.523], [6.108, 2.677, 4.67], [14.177, 10.895, 10.203], [12.855, 1.795, 13.124], [2.924, 12.354, 6.664], [8.378, 13.886, 1.267], [13.67, 1.152, 11.014], [9.524, 13.157, 12.67], [4.45, 8.885, 7.576], [6.56, 7.121, 10.084], [14.032, 12.142, 13.551], [7.378, 3.599, 10.388], [6.574, 13.986, 6.22], [6.523, 8.963, 13.212], [13.978, 12.555, 5.681], [2.276, 7.306, 0.412], [3.628, 11.038, 14.247], [12.369, 1.358, 7.218], [6.233, 5.526, 7.377], [13.429, 5.467, 0.144], [2.558, 5.638, 6.352], [7.397, 14.126, 8.446], [4.723, 1.74, 1.08], [11.125, 1.222, 2.112], [6.564, 12.273, 12.159], [8.235, 8.666, 6.906], [7.55, 6.972, 1.49], [3.827, 1.293, 8.349], [12.972, 7.442, 11.795], [5.85, 11.247, 2.744], [5.047, 14.014, 2.042], [10.768, 12.577, 10.794], [9.321, 11.732, 4.432], [3.499, 7.764, 3.765], [13.096, 2.73, 5.45], [8.088, 10.849, 7.824], [5.783, 5.309, 13.683], [12.509, 10.359, 13.713], [6.977, 1.426, 13.263], [2.047, 11.468, 2.966], [8.935, 2.307, 7.528], [12.122, 10.01, 2.987], [9.12, 10.37, 0.742], [1.055, 11.054, 12.13], [1.725, 0.76, 4.147], [0.508, 8.552, 1.367]], "Te": [[9.947, 3.894, 3.611], [3.992, 10.196, 9.721], [8.71, 1.535, 11.284], [13.033, 5.252, 2.647], [7.523, 3.103, 2.549], [9.683, 4.446, 6.367], [4.034, 12.483, 12.124], [5.371, 0.132, 9.999], [6.629, 9.852, 10.815], [1.96, 14.074, 8.254], [5.698, 5.182, 4.939], [10.83, 13.437, 0.641]]}}, "run_times": ["melt and quench on a learned NEP in LAMMPS, and an anneal on PET-MAD-S 1.6, 6 runs (100 atoms): 669 to 702 s each on 4 vCPUs (Intel Xeon).", "r²SCAN+rVV10 relaxation in VASP, 6 runs (100 atoms): 586 to 2,156 s each on 16 vCPUs (AMD EPYC, Intel Xeon).", "r²SCAN response to a field in VASP, 4 runs (100 atoms): 1,175 to 2,060 s each on 16 vCPUs (AMD EPYC, Intel Xeon).", "r²SCAN+rVV10 force constants in VASP, 4 runs (100 atoms): 588 to 772 s each on 16 vCPUs (AMD EPYC, Intel Xeon).", "r²SCAN+rVV10 elastic constants in VASP, 6 runs (100 atoms): 886 to 1,563 s each on 16 vCPUs (AMD EPYC, Intel Xeon).", "HSE06 levels in VASP, 4 runs (100 atoms): 143 to 234 s each on 16 vCPUs (AMD EPYC, Intel Xeon).", "r²SCAN optical spectrum in VASP, 4 runs (100 atoms): 393 to 608 s each on 16 vCPUs (AMD EPYC, Intel Xeon)."]}